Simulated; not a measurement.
{"formula": "ZrTe5", "space_group": "Cmcm", "property": "Seebeck coefficient against doping and temperature", "of": {"carriers": "electrons"}, "method": {"name": "Boltzmann equation at a constant relaxation time, on HSE06's bands with spin–orbit coupling, as our own script fitted them to its levels and r²SCAN's", "program": "The DFT code and BoltzTraP2 26.3.1", "known_error": "In our tests on five undoped semimetals at 300 K, it had the wrong sign in two, and missed the measured coefficients by 8 to 79 μV/K, while it gave another, Fe₂VAl, a false gap of about 1 eV. In later tests with the DFT code on ScAs and WSi₂, whose bands overlap by over 1 eV, it had the right signs, and missed their small coefficients by up to 7 μV/K. In our tests on 16 doped crystals with gaps under 1 eV in r²SCAN, it missed 66 measured coefficients by 20 μV/K in the median, and nine in ten by under 70."}, "notes": ["BoltzTraP2 interpolated the bands from 632 k-points that symmetry leaves distinct, and misses further points near the edges by about 6 meV.", "Each mass is that of one parabolic band with as many electrons and the same conductivity or Seebeck coefficient. Those are of the electrons alone, and count the undoped crystal's own among them.", "While one sign of carrier conducts, the coefficient depends on how the relaxation time changes with energy, and not on its length. The second set of values has scattering in proportion to the density of states, which in doped crystals missed measurements by more, nearly always falling short, and sometimes had the wrong sign.", "Doping only moves the Fermi level in the static crystal's bands, which is crude at 10²¹ per cm³. Phonon drag and polarons are left out, and whether the crystal can be so doped or so heated isn't calculated."], "caution": "Some of these results are doubtful; see the notes after them.", "structure": {"cell": {"a": 4.022, "b": 14.792, "c": 13.675}, "sites": [["Zr", "4c", 0, 0.1821, 0.25], ["Te", "4c", 0, 0.8324, 0.25], ["Te", "8f", 0, 0.2888, 0.0656], ["Te", "8f", 0, 0.4319, 0.6493]], "relaxed_in": "r²SCAN+rVV10", "starting_structure": "a calculated one from the Materials Project"}, "values": {"net_doping_per_cm3": [1e+18, 1e+19, 1e+20, 1e+21], "seebeck_coefficient_microvolt_per_K": {"300 K": [-188, -225, -115, -45], "600 K": [-94, -174, -203, -81], "900 K": [-55, -83, -204, -106]}, "seebeck_coefficient_with_scattering_by_density_of_states_microvolt_per_K": {"300 K": [1, -121, -24, -18], "600 K": [24, -10, -67, -28], "900 K": [46, 36, -37, -42]}, "seebeck_coefficient_by_axis_microvolt_per_K": {"a": {"300 K": [-178, -223, -110, -32], "600 K": [-80, -159, -189, -65], "900 K": [-29, -57, -182, -90]}, "b": {"300 K": [-68, -272, -182, -46], "600 K": [-200, -264, -250, -85], "900 K": [-223, -240, -266, -117]}, "c": {"300 K": [-214, -227, -122, -62], "600 K": [-121, -202, -225, -100], "900 K": [-97, -126, -237, -125]}}, "conductivity_over_relaxation_time_1e18_per_ohm_m_s": {"300 K": [0.78, 3.2, 25, 150], "600 K": [4.3, 5.1, 21, 140], "900 K": [12, 12, 20, 120]}, "conductivity_over_relaxation_time_by_axis_1e18_per_ohm_m_s": {"a": {"300 K": [1.6, 6.5, 50, 240], "600 K": [8.7, 10, 40, 220], "900 K": [22, 23, 37, 190]}, "b": {"300 K": [0.018, 0.053, 0.69, 6.6], "600 K": [0.11, 0.14, 0.71, 6.0], "900 K": [0.31, 0.33, 0.74, 5.5]}, "c": {"300 K": [0.7, 3.0, 24, 190], "600 K": [4.2, 5.0, 22, 180], "900 K": [12, 13, 23, 170]}}, "undoped_seebeck_coefficient_microvolt_per_K": {"300 K": -96, "600 K": -83, "900 K": -51}, "undoped_seebeck_coefficient_with_scattering_by_density_of_states_microvolt_per_K": {"300 K": 56, "600 K": 28, "900 K": 47}, "undoped_seebeck_coefficient_by_axis_microvolt_per_K": {"a": {"300 K": -85, "600 K": -69, "900 K": -26}, "b": {"300 K": 31, "600 K": -190, "900 K": -221}, "c": {"300 K": -128, "600 K": -109, "900 K": -93}}, "undoped_conductivity_over_relaxation_time_1e18_per_ohm_m_s": {"300 K": 0.68, "600 K": 4.3, "900 K": 12}, "undoped_conductivity_over_relaxation_time_by_axis_1e18_per_ohm_m_s": {"a": {"300 K": 1.4, "600 K": 8.6, "900 K": 22}, "b": {"300 K": 0.019, "600 K": 0.11, "900 K": 0.3}, "c": {"300 K": 0.58, "600 K": 4.2, "900 K": 12}}, "undoped_carriers_of_each_sign_per_cm3": {"300 K": 1.1e+18, "600 K": 1e+19, "900 K": 3.4e+19}, "fermi_level_above_the_conduction_band_bottom_eV": {"300 K": [-0.05, 0.01, 0.1, 0.27], "600 K": [-0.07, -0.05, 0.06, 0.26], "900 K": [-0.1, -0.09, 0.0, 0.23]}, "conductivity_mass_in_electron_masses": {"300 K": [0.086, 0.09, 0.11, 0.19], "600 K": [0.12, 0.12, 0.14, 0.21], "900 K": [0.16, 0.16, 0.17, 0.23]}, "seebeck_mass_in_electron_masses": {"300 K": [0.55, 0.59, 0.92, 1.5], "600 K": [0.94, 0.96, 1.1, 1.4], "900 K": [1.2, 1.2, 1.2, 1.3]}, "highest_power_factor_over_relaxation_time_1e10_W_per_m_K2_s": {"300 K": 44, "600 K": 110, "900 K": 160}, "doping_at_that_power_factor_per_cm3": {"300 K": 4e+20, "600 K": 4e+20, "900 K": 5e+20}, "seebeck_coefficient_at_that_power_factor_microvolt_per_K": {"300 K": -77, "600 K": -131, "900 K": -150}, "with_a_coefficient_of_at_least_100_microvolt_per_K": {"highest_power_factor_over_relaxation_time_1e10_W_per_m_K2_s": {"300 K": 39}, "doping_at_that_power_factor_per_cm3": {"300 K": 2e+20}, "seebeck_coefficient_at_that_power_factor_microvolt_per_K": {"300 K": -100}}, "gap_of_these_bands_eV": 0.07}, "ground_state": {"method": "r²SCAN+rVV10", "program": "dft", "energy_above_hull_meV_per_atom": 0, "magnetic_order": "none"}, "notes_on_the_results": {"notes": ["The bands are r²SCAN's, corrected by a fit to HSE06's own levels at 48 k-points. Near the edges the fit misses a point that is left out of it by about 14 meV, on average.", "The bands have a gap of 0.07 eV, against next to no gap or overlap in r²SCAN with spin–orbit coupling. A narrow gap or an overlap can change much with the method, and these results with it.", "Within 0.3 eV of their bottom, the conduction bands have minima at a point near k = (0.1, 0.92, 0.5) (2 valleys), at Γ (one valley, 0.06 eV higher), at a point near k = (0.25, 1, 0) (2 valleys, 0.13 eV higher), at a point near k = (0.25, 0.5, 0) (4 valleys, 0.18 eV higher) and further off at other points. Here k is in the reciprocal axes of the conventional cell. Valleys with a barrier of under 15 meV between them count as one.", "If the real crystal has a gap, even HSE06 may leave it too narrow or closed, since the structure was relaxed without one, which can move the bonds that set it.", "The undoped crystal's own electrons and holes change the coefficient by 10 μV/K or more up to 10¹⁸ per cm³ at 300 K, up to 10¹⁹ at 600 K and up to 10²⁰ at 900 K, and the second set's often at heavier doping and lower temperature too. Those values hang on the gap, and on giving electrons and holes the same relaxation time.", "The undoped values hang on the gap, and the coefficient above all on the assumption that electrons and holes have the same relaxation time. At 300, 600 and 900 K the two sets disagree even in its sign, so the bands alone don't settle it.", "The values without an axis are for grains of all orientations side by side. It can conduct under 5% as well along b as it does at best, so the coefficient there is of little use, and a few carriers of the other sign can set it.", "The highest power factor is sought among the dopings of 10¹⁷ to 10²¹ per cm³ that give the coefficient the carriers' own sign, and leave the Fermi level within 0.5 eV of the gap. At 300 K its coefficient is under 100 μV/K in size, so the carriers' own conduction of heat would leave a poor thermoelectric.", "The remaining notes are on the crystal's structure and ground state.", "The ground state's bands, in r²SCAN+rVV10, touch or overlap only slightly, and that functional can close a real gap."]}, "run_times": {"this_property": ["r²SCAN single point, 2 runs (12 atoms): 10 s (24 k-points) and 19 s (96 k-points) on 4 vCPUs (AMD EPYC).", "r²SCAN single point with band energies, 3 runs (12 atoms, 80 k-points): from 9 s (bands at 48 k-points) to 13 s (bands at 85 k-points) on 16 vCPUs (AMD EPYC), summing to 32 s.", "r²SCAN+SOC single point with band energies, 14 runs (12 atoms, 81 k-points): from 18 s (bands at 6 k-points) to 62 s (bands at 64 k-points) on 16 vCPUs (AMD EPYC), summing to 12 min.", "Gaussian-process model of a hybrid's correction to the bands, 4 runs: 3 s each on 4 vCPUs (AMD EPYC), summing to 12 s.", "HSE06+SOC single point with band energies, 6 runs (12 atoms, 12 k-points, light settings): from 94 s (bands at 6 k-points) to 2.4 min (bands at 9 k-points) on 32 vCPUs (AMD EPYC), summing to 11 min.", "BoltzTraP2, band interpolation and Boltzmann transport (12 atoms, 10 bands, 632 irreducible k-points): 11 s on 4 vCPUs (AMD EPYC).", "BoltzTraP2, band interpolation and search for valleys (12 atoms, 10 bands, 632 irreducible k-points): 9 s on 4 vCPUs (AMD EPYC).", "Together these used 9.2 vCPU-hours."]}}